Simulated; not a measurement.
{"material": "amorphous Si₆₈Zr₁₇Al₁₅ oxide", "family": "silicate glasses and oxynitrides", "design": {"base": "Si", "second": "Al", "second_percent": 15, "third": "Zr", "third_percent": 17, "fourth": null, "fourth_percent": 0, "nitrogen": 0}, "nominal_atomic_percent": {"Al": 5.13, "O": 65.81, "Si": 23.25, "Zr": 5.81}, "method": "One cell of this glass, which learned potentials quenched from the melt and DFT then relaxed. One cell's values scatter about the glass's. Springs kept the hot anions from pairing. So fast a quench leaves more disorder than a real glass has, and the composition may really crystallise or unmix. VASP then calculated the cells in r²SCAN+rVV10 at one k-point, without spin. A cell counts as relaxed if no force is over 0.15 eV/Å. A learned potential proposes how the ions follow a strain or a field, and directions in which it slides are pinned. That can leave one cell's modulus a fifth too high. The moduli are Voigt's averages, an upper bound. Neighbours are counted within 1.32 times the cation's usual distance to its three nearest anions, and their means are over the cations. The mean bond length averages each kind of bond's median. The formation energy is from the elements' crystals and molecules, whose runs had their own cutoff and k-meshes, with no correction. The electrons' responses are plain r²SCAN's. The spectrum is of independent electrons on a finer mesh, with the empty bands raised by HSE06's shift. Tauc's line is fitted where α is 30,000 to 200,000 per cm, and no gap is given where it ends well below the cells' lowest transitions. The index is at 633 nm, from ε∞ in a finite field, with that spectrum's dispersion.", "check_against_measurements": {"summary": "Against measurements on dense films and bulk glasses of oxides and oxynitrides, this method's mean error, and its root-mean-square error in a change, were: density 1% low and 5% (45 cases); Young's modulus 18% low and 21% (29 cases); index 1% high and 3% (34 cases); dielectric constant κ 3% low and 37% (76 cases); Tauc gap 13% low and 23% (31 cases, and 1 with no value). Over amorphous materials of all sorts, they were 1% high and 2% for 50 bond lengths, and 1% high and 13% for 53 coordination numbers. No formation energy or thermal conductivity was compared.", "properties": {"density": {"bar": "met", "least_change_taken_as_resolved": "12%"}, "Young's modulus": {"bar": "missed, with an error in a change of 21% (23% among films), against a bar of 11% and 64% for predicting no change", "least_change_taken_as_resolved": "26%"}, "refractive index": {"bar": "missed, with an error in a change of 4.1% among films, against a bar of 3.5% and 19% for predicting no change", "least_change_taken_as_resolved": "7%"}, "dielectric constant κ": {"bar": "missed, with an error in a change of 37% (45% among films), against a bar of 15% and 90% for predicting no change", "least_change_taken_as_resolved": "57%"}, "Tauc gap": {"bar": "missed, with an error in a change of 23%, against a bar of 9% and 39% for predicting no change", "least_change_taken_as_resolved": "26%"}, "mean bond length": {"bar": "missed, with an error in a change of 2.7% among films, against a bar of 2% and 22% for predicting no change", "least_change_taken_as_resolved": "4%"}, "mean coordination number": {"bar": "missed, with an error in a change of 13% (15% among films), against a bar of 10% and 69% for predicting no change", "least_change_taken_as_resolved": "17%"}}}, "atoms_in_the_cell": {"Al": 6, "O": 65, "Si": 23, "Zr": 5}, "density_g_per_cm3": 2.848, "youngs_modulus_gpa": 94.976, "mean_coordination": 4.324, "mean_bond_length_angstrom": 1.733, "formation_energy_ev_per_atom": -3.075, "static_dielectric_constant": 5.595, "refractive_index": 1.605, "tauc_gap_ev": 6.229, "bulk_modulus_gpa": 69.008, "shear_modulus_gpa": 37.374, "electronic_dielectric_constant": 2.538, "hse06_gap_between_levels_at_gamma_ev": 5.842, "failures": [], "structure_from_the_learned_potential": {"cubic_cell_side_angstrom": 11.029, "positions_angstrom": {"Al": [[2.441, 7.736, 4.41], [10.62, 6.72, 9.427], [7.301, 6.18, 8.507], [6.991, 0.709, 9.241], [5.188, 5.164, 7.0], [10.98, 9.428, 10.31]], "O": [[9.22, 10.741, 2.017], [9.908, 8.431, 9.134], [7.526, 2.497, 9.55], [1.016, 4.163, 6.281], [8.094, 4.827, 9.366], [9.364, 0.325, 6.201], [1.543, 8.644, 3.225], [3.407, 5.069, 7.085], [0.963, 7.7, 9.984], [1.28, 3.268, 10.988], [5.307, 5.642, 5.295], [10.991, 1.775, 1.741], [0.896, 6.757, 1.573], [5.078, 8.685, 7.369], [7.115, 0.54, 3.996], [9.459, 3.468, 6.847], [2.134, 0.184, 2.2], [9.689, 10.528, 10.532], [5.23, 4.897, 2.696], [1.447, 8.219, 7.334], [3.868, 2.93, 10.276], [7.782, 9.018, 5.429], [3.559, 8.768, 5.217], [1.398, 9.946, 9.162], [5.428, 2.249, 4.948], [0.557, 9.351, 0.959], [5.968, 7.004, 0.858], [8.288, 6.516, 4.909], [0.738, 0.528, 7.084], [10.036, 6.086, 10.921], [7.669, 10.08, 8.504], [7.775, 4.525, 3.319], [0.235, 10.785, 4.478], [5.306, 10.776, 5.962], [3.167, 10.512, 7.232], [3.157, 4.241, 4.58], [10.932, 6.198, 7.802], [5.501, 6.44, 8.533], [7.654, 7.524, 9.772], [3.036, 8.096, 1.093], [1.374, 6.713, 5.336], [3.021, 2.474, 6.521], [7.065, 1.333, 7.34], [3.561, 6.574, 3.451], [4.613, 0.661, 2.909], [7.322, 0.413, 10.959], [5.521, 3.439, 7.473], [3.209, 5.04, 0.572], [10.095, 4.663, 4.586], [8.128, 7.556, 7.486], [9.584, 3.176, 10.972], [3.165, 2.597, 1.725], [5.541, 8.751, 10.016], [3.925, 0.52, 0.307], [10.882, 4.397, 1.799], [3.345, 7.868, 9.161], [10.205, 7.965, 6.002], [7.085, 5.213, 7.076], [2.554, 1.161, 9.067], [7.689, 9.071, 0.76], [10.922, 2.177, 5.115], [5.169, 0.919, 8.992], [6.316, 2.506, 2.456], [9.484, 6.37, 2.564], [7.168, 4.194, 0.747]], "Si": [[3.926, 1.342, 9.951], [4.24, 9.621, 6.339], [4.338, 5.242, 4.13], [8.476, 10.553, 0.607], [1.527, 8.24, 1.684], [10.623, 3.639, 5.73], [0.464, 7.135, 6.577], [2.624, 4.019, 6.151], [6.677, 8.138, 11.017], [10.559, 5.929, 1.422], [10.844, 0.673, 5.717], [1.921, 0.113, 8.045], [8.949, 5.506, 3.839], [8.362, 8.679, 8.721], [1.887, 8.357, 8.845], [5.849, 1.453, 3.597], [8.112, 3.668, 10.552], [4.887, 7.946, 8.762], [2.844, 3.478, 0.392], [8.62, 7.753, 5.85], [3.447, 0.972, 1.823], [6.647, 4.045, 2.295], [10.944, 3.085, 0.861]], "Zr": [[7.499, 10.927, 5.799], [4.813, 1.707, 6.776], [7.65, 3.357, 7.638], [4.12, 6.506, 1.432], [0.162, 10.982, 2.511]]}}, "structure_relaxed_by_dft": {"cubic_cell_side_angstrom": 11.033, "positions_angstrom": {"Al": [[2.442, 7.735, 4.407], [10.62, 6.725, 9.438], [7.307, 6.175, 8.497], [6.995, 0.707, 9.24], [5.192, 5.157, 7.004], [10.982, 9.442, 10.315]], "O": [[9.219, 10.743, 2.023], [9.899, 8.439, 9.155], [7.54, 2.483, 9.556], [1.017, 4.162, 6.283], [8.089, 4.818, 9.36], [9.37, 0.327, 6.206], [1.544, 8.648, 3.227], [3.412, 5.061, 7.095], [0.956, 7.712, 9.993], [1.282, 3.261, 10.993], [5.301, 5.658, 5.305], [10.984, 1.771, 1.744], [0.9, 6.765, 1.574], [5.081, 8.685, 7.377], [7.121, 0.538, 4.001], [9.464, 3.469, 6.846], [2.136, 0.182, 2.202], [9.707, 10.563, 10.533], [5.228, 4.898, 2.7], [1.435, 8.234, 7.342], [3.876, 2.935, 10.277], [7.781, 9.028, 5.436], [3.551, 8.777, 5.22], [1.394, 9.957, 9.166], [5.444, 2.254, 4.966], [0.556, 9.359, 0.957], [5.986, 6.995, 0.86], [8.289, 6.519, 4.911], [0.745, 0.54, 7.087], [10.035, 6.093, 10.932], [7.665, 10.08, 8.502], [7.781, 4.537, 3.3], [0.252, 10.779, 4.489], [5.304, 10.783, 5.974], [3.166, 10.499, 7.249], [3.16, 4.242, 4.58], [10.923, 6.214, 7.805], [5.504, 6.433, 8.538], [7.644, 7.514, 9.758], [3.039, 8.109, 1.086], [1.38, 6.718, 5.344], [3.023, 2.467, 6.52], [7.068, 1.327, 7.355], [3.561, 6.585, 3.454], [4.611, 0.672, 2.925], [7.316, 0.404, 10.958], [5.523, 3.435, 7.497], [3.205, 5.047, 0.578], [10.095, 4.664, 4.582], [8.134, 7.553, 7.482], [9.592, 3.186, 10.974], [3.174, 2.603, 1.724], [5.541, 8.746, 10.025], [3.933, 0.524, 0.313], [10.895, 4.401, 1.802], [3.342, 7.865, 9.155], [10.207, 7.978, 5.997], [7.091, 5.204, 7.071], [2.566, 1.159, 9.072], [7.727, 9.066, 0.725], [10.918, 2.176, 5.112], [5.174, 0.915, 8.996], [6.324, 2.511, 2.463], [9.497, 6.383, 2.571], [7.157, 4.194, 0.735]], "Si": [[3.936, 1.344, 9.959], [4.241, 9.621, 6.347], [4.338, 5.252, 4.131], [8.487, 10.565, 0.6], [1.53, 8.25, 1.682], [10.629, 3.642, 5.726], [0.461, 7.146, 6.578], [2.625, 4.017, 6.153], [6.69, 8.13, 11.019], [10.568, 5.933, 1.425], [10.854, 0.672, 5.719], [1.922, 0.115, 8.052], [8.951, 5.514, 3.836], [8.356, 8.675, 8.72], [1.883, 8.364, 8.854], [5.855, 1.46, 3.606], [8.115, 3.665, 10.555], [4.888, 7.939, 8.77], [2.846, 3.483, 0.389], [8.621, 7.757, 5.849], [3.45, 0.977, 1.83], [6.643, 4.052, 2.287], [10.95, 3.086, 0.864]], "Zr": [[7.5, 10.935, 5.81], [4.81, 1.707, 6.794], [7.658, 3.353, 7.643], [4.124, 6.52, 1.431], [0.163, 10.98, 2.512]]}}, "run_times": ["melt and quench on the learned potential PET-MAD-S 1.6 (with VASP's single points, to correct its pressure), 6 runs (97 to 102 atoms): 3,401 to 4,935 s each on 4 vCPUs (AMD EPYC, Intel Xeon).", "r²SCAN+rVV10 relaxation in VASP, 6 runs (97 to 102 atoms): 303 to 1,247 s each on 16 vCPUs (AMD EPYC, Intel Xeon).", "r²SCAN response to a field in VASP, 4 runs (97 to 102 atoms): 1,449 to 2,244 s each on 16 vCPUs (AMD EPYC).", "r²SCAN response to a field in VASP (again, by damped steps, as the Born charges had missed their sum rule), 2 runs (99 to 102 atoms): 2,628 to 2,965 s each on 16 vCPUs (AMD EPYC).", "r²SCAN+rVV10 force constants in VASP, 4 runs (97 to 102 atoms): 487 to 891 s each on 16 vCPUs (AMD EPYC, Intel Xeon).", "r²SCAN+rVV10 elastic constants in VASP, 6 runs (97 to 102 atoms): 747 to 1,205 s each on 16 vCPUs (AMD EPYC).", "HSE06 levels in VASP, 4 runs (97 to 102 atoms): 120 to 283 s each on 16 vCPUs (AMD EPYC, Intel Xeon).", "r²SCAN optical spectrum in VASP, 4 runs (97 to 102 atoms): 416 to 717 s each on 16 vCPUs (AMD EPYC, Intel Xeon)."]}